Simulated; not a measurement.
{"formula": "SrCaTi2Ge2O10", "space_group": "P2_1", "property": "infrared spectrum", "method": {"name": "r²SCAN, from the harmonic vibrations at Γ and the Born charges", "program": "dft", "known_error": "In our tests of r²SCAN on 200 measured infrared and Raman lines of 41 crystals, half of the frequencies were within 1.6% and nine in ten within 7%, soft ones worst, but no intensity was compared with a measurement."}, "notes": ["By symmetry, the optical modes are 47A + 46B, seen in both Raman and infrared spectra.", "Only a few kinds of bond are examined in naming a mode's motion, so it may also stretch others.", "The lines are at their harmonic, transverse frequencies. Stability away from Γ wasn't calculated. Intensities are areas, averaged over directions and for a mole of the formula as it's written. A relative one has the largest as 100. Brackets give the direction of the field that is absorbed. Only the main shares of the kinetic energy are given.", "The remaining notes are on the crystal's structure and ground state.", "In a wide-gap oxide of Ti, V, Nb, Ta, Mo or W, the gap in r²SCAN is typically 0 to 15% below the measured edge of absorption, by our tests."], "caution": "Some of these results are doubtful; see the notes after them.", "values": {"infrared_active_lines": 93, "strongest_line_cm-1": 274, "its_intensity_km_per_mol": 2079, "total_intensity_km_per_mol": 20737, "highest_polar_longitudinal_frequency_cm-1": 886, "lines": [{"frequency_cm-1": 53, "symmetry": "A (∥ b)", "relative_intensity": 0, "raman_active": true, "kinetic_energy": "Sr 76%"}, {"frequency_cm-1": 69, "symmetry": "B (⊥ b)", "relative_intensity": 3, "raman_active": true, "kinetic_energy": "Sr 68%, O 19%"}, {"frequency_cm-1": 87, "symmetry": "A (∥ b)", "relative_intensity": 0, "raman_active": true, "kinetic_energy": "Ca 32%, Ti 26%, O 21%"}, {"frequency_cm-1": 96, "symmetry": "A (∥ b)", "relative_intensity": 0, "raman_active": true, "kinetic_energy": "Sr 35%, O 23%, Ca 21%"}, {"frequency_cm-1": 99, "symmetry": "B (⊥ b)", "relative_intensity": 5, "raman_active": true, "kinetic_energy": "O 54%, Ge 22%, Ca 18%"}, {"frequency_cm-1": 124, "symmetry": "B (⊥ b)", "relative_intensity": 4, "raman_active": true, "kinetic_energy": "Ca 53%, O 20%, Ge 18%"}, {"frequency_cm-1": 127, "symmetry": "B (⊥ b)", "relative_intensity": 7, "raman_active": true, "kinetic_energy": "Sr 52%, O 16%"}, {"frequency_cm-1": 129, "symmetry": "A (∥ b)", "relative_intensity": 0, "raman_active": true, "kinetic_energy": "Ti 41%, Ge 16%, Ca 16%"}, {"frequency_cm-1": 137, "symmetry": "A (∥ b)", "relative_intensity": 0, "raman_active": true, "kinetic_energy": "Ge 37%, O 28%, Ti 19%"}, {"frequency_cm-1": 140, "symmetry": "A (∥ b)", "relative_intensity": 0, "raman_active": true, "kinetic_energy": "O 44%, Ge 32%"}, {"frequency_cm-1": 142, "symmetry": "A (∥ b)", "relative_intensity": 0, "raman_active": true, "kinetic_energy": "O 28%, Ge 27%, Sr 25%"}, {"frequency_cm-1": 144, "symmetry": "B (⊥ b)", "relative_intensity": 53, "raman_active": true, "kinetic_energy": "Ti 57%"}, {"frequency_cm-1": 150, "symmetry": "A (∥ b)", "relative_intensity": 0, "raman_active": true, "kinetic_energy": "O 44%, Ge 39%"}, {"frequency_cm-1": 159, "symmetry": "B (⊥ b)", "relative_intensity": 25, "raman_active": true, "kinetic_energy": "Sr 50%, Ge 23%"}, {"frequency_cm-1": 161, "symmetry": "A (∥ b)", "relative_intensity": 0, "raman_active": true, "kinetic_energy": "Ca 34%, O 29%, Ge 17%"}, {"frequency_cm-1": 165, "symmetry": "A (∥ b)", "relative_intensity": 1, "raman_active": true, "kinetic_energy": "O 35%, Ti 32%, Ca 15%"}, {"frequency_cm-1": 181, "symmetry": "B (⊥ b)", "relative_intensity": 5, "raman_active": true, "kinetic_energy": "Ge 38%, Ti 24%, O 18%"}, {"frequency_cm-1": 183, "symmetry": "B (⊥ b)", "relative_intensity": 33, "raman_active": true, "kinetic_energy": "Ge 32%, Ti 26%, O 26%"}, {"frequency_cm-1": 185, "symmetry": "A (∥ b)", "relative_intensity": 0, "raman_active": true, "kinetic_energy": "Ge 38%, O 34%, Ti 18%"}, {"frequency_cm-1": 187, "symmetry": "B (⊥ b)", "relative_intensity": 18, "raman_active": true, "kinetic_energy": "O 59%"}, {"frequency_cm-1": 199, "symmetry": "B (⊥ b)", "relative_intensity": 10, "raman_active": true, "kinetic_energy": "Ca 33%, Ge 28%, Ti 18%"}, {"frequency_cm-1": 206, "symmetry": "A (∥ b)", "relative_intensity": 0, "raman_active": true, "kinetic_energy": "O 45%, Ge 27%, Sr 19%"}, {"frequency_cm-1": 207, "symmetry": "B (⊥ b)", "relative_intensity": 0, "raman_active": true, "kinetic_energy": "O 57%, Ge 17%"}, {"frequency_cm-1": 211, "symmetry": "A (∥ b)", "relative_intensity": 0, "raman_active": true, "kinetic_energy": "O 46%, Sr 27%, Ge 20%"}, {"frequency_cm-1": 224, "symmetry": "B (⊥ b)", "relative_intensity": 9, "raman_active": true, "kinetic_energy": "O 69%, Ca 20%"}, {"frequency_cm-1": 227, "symmetry": "A (∥ b)", "relative_intensity": 0, "raman_active": true, "kinetic_energy": "O 48%, Ca 28%"}, {"frequency_cm-1": 231, "symmetry": "B (⊥ b)", "relative_intensity": 0, "raman_active": true, "kinetic_energy": "O 40%, Ti 29%, Ge 17%"}, {"frequency_cm-1": 233, "symmetry": "A (∥ b)", "relative_intensity": 2, "raman_active": true, "kinetic_energy": "O 36%, Ca 36%"}, {"frequency_cm-1": 239, "symmetry": "B (⊥ b)", "relative_intensity": 2, "raman_active": true, "kinetic_energy": "O 36%, Ge 24%, Ti 16%"}, {"frequency_cm-1": 241, "symmetry": "B (⊥ b)", "relative_intensity": 3, "raman_active": true, "kinetic_energy": "Ge 38%, O 27%, Ca 23%"}, {"frequency_cm-1": 245, "symmetry": "A (∥ b)", "relative_intensity": 0, "raman_active": true, "kinetic_energy": "O 53%, Ti 33%"}, {"frequency_cm-1": 247, "symmetry": "B (⊥ b)", "relative_intensity": 0, "raman_active": true, "kinetic_energy": "O 80%, Ti 17%"}, {"frequency_cm-1": 252, "symmetry": "A (∥ b)", "relative_intensity": 0, "raman_active": true, "kinetic_energy": "O 69%, Ge 19%"}, {"frequency_cm-1": 261, "symmetry": "A (∥ b)", "relative_intensity": 0, "raman_active": true, "kinetic_energy": "O 82%"}, {"frequency_cm-1": 266, "symmetry": "A (∥ b)", "relative_intensity": 79, "raman_active": true, "kinetic_energy": "O 55%, Ti 25%"}, {"frequency_cm-1": 274, "symmetry": "B (⊥ b)", "relative_intensity": 100, "raman_active": true, "kinetic_energy": "O 71%, Ti 20%"}, {"frequency_cm-1": 278, "symmetry": "B (⊥ b)", "relative_intensity": 29, "raman_active": true, "kinetic_energy": "O 69%, Ti 16%"}, {"frequency_cm-1": 279, "symmetry": "A (∥ b)", "relative_intensity": 1, "raman_active": true, "kinetic_energy": "O 79%"}, {"frequency_cm-1": 284, "symmetry": "B (⊥ b)", "relative_intensity": 19, "raman_active": true, "kinetic_energy": "O 56%, Ti 25%"}, {"frequency_cm-1": 288, "symmetry": "B (⊥ b)", "relative_intensity": 19, "raman_active": true, "kinetic_energy": "O 66%, Ti 16%"}, {"frequency_cm-1": 297, "symmetry": "A (∥ b)", "relative_intensity": 0, "raman_active": true, "kinetic_energy": "O 79%"}, {"frequency_cm-1": 301, "symmetry": "B (⊥ b)", "relative_intensity": 9, "raman_active": true, "kinetic_energy": "O 70%"}, {"frequency_cm-1": 301, "symmetry": "A (∥ b)", "relative_intensity": 5, "raman_active": true, "kinetic_energy": "O 59%, Ti 24%"}, {"frequency_cm-1": 309, "symmetry": "B (⊥ b)", "relative_intensity": 0, "raman_active": true, "kinetic_energy": "O 97%"}, {"frequency_cm-1": 316, "symmetry": "B (⊥ b)", "relative_intensity": 13, "raman_active": true, "kinetic_energy": "O 61%, Ti 32%"}, {"frequency_cm-1": 317, "symmetry": "A (∥ b)", "relative_intensity": 0, "raman_active": true, "kinetic_energy": "O 52%, Ti 32%"}, {"frequency_cm-1": 322, "symmetry": "A (∥ b)", "relative_intensity": 47, "raman_active": true, "kinetic_energy": "Ti 62%, O 34%"}, {"frequency_cm-1": 331, "symmetry": "B (⊥ b)", "relative_intensity": 2, "raman_active": true, "kinetic_energy": "O 91%"}, {"frequency_cm-1": 340, "symmetry": "A (∥ b)", "relative_intensity": 0, "raman_active": true, "kinetic_energy": "O 94%"}, {"frequency_cm-1": 342, "symmetry": "A (∥ b)", "relative_intensity": 0, "raman_active": true, "kinetic_energy": "O 92%"}, {"frequency_cm-1": 343, "symmetry": "B (⊥ b)", "relative_intensity": 0, "raman_active": true, "kinetic_energy": "O 90%"}, {"frequency_cm-1": 363, "symmetry": "B (⊥ b)", "relative_intensity": 24, "raman_active": true, "kinetic_energy": "O 59%, Ti 24%"}, {"frequency_cm-1": 369, "symmetry": "B (⊥ b)", "relative_intensity": 28, "raman_active": true, "kinetic_energy": "O 54%, Ti 30%"}, {"frequency_cm-1": 380, "symmetry": "A (∥ b)", "relative_intensity": 22, "raman_active": true, "kinetic_energy": "O 76%, Ti 22%"}, {"frequency_cm-1": 382, "symmetry": "B (⊥ b)", "relative_intensity": 4, "raman_active": true, "kinetic_energy": "O 81%"}, {"frequency_cm-1": 386, "symmetry": "A (∥ b)", "relative_intensity": 0, "raman_active": true, "kinetic_energy": "O 86%"}, {"frequency_cm-1": 392, "symmetry": "A (∥ b)", "relative_intensity": 2, "raman_active": true, "kinetic_energy": "O 87%"}, {"frequency_cm-1": 412, "symmetry": "A (∥ b)", "relative_intensity": 0, "raman_active": true, "kinetic_energy": "O 74%"}, {"frequency_cm-1": 417, "symmetry": "B (⊥ b)", "relative_intensity": 0, "raman_active": true, "kinetic_energy": "O 88%", "motion": "stretches Ti–O"}, {"frequency_cm-1": 419, "symmetry": "A (∥ b)", "relative_intensity": 0, "raman_active": true, "kinetic_energy": "O 86%"}, {"frequency_cm-1": 434, "symmetry": "A (∥ b)", "relative_intensity": 0, "raman_active": true, "kinetic_energy": "O 70%, Ge 17%"}, {"frequency_cm-1": 435, "symmetry": "B (⊥ b)", "relative_intensity": 31, "raman_active": true, "kinetic_energy": "O 72%, Ge 18%"}, {"frequency_cm-1": 436, "symmetry": "A (∥ b)", "relative_intensity": 5, "raman_active": true, "kinetic_energy": "O 82%"}, {"frequency_cm-1": 440, "symmetry": "B (⊥ b)", "relative_intensity": 26, "raman_active": true, "kinetic_energy": "O 78%, Ge 16%"}, {"frequency_cm-1": 447, "symmetry": "A (∥ b)", "relative_intensity": 0, "raman_active": true, "kinetic_energy": "O 80%", "motion": "stretches Ti–O"}, {"frequency_cm-1": 447, "symmetry": "A (∥ b)", "relative_intensity": 0, "raman_active": true, "kinetic_energy": "O 79%, Ge 16%"}, {"frequency_cm-1": 448, "symmetry": "B (⊥ b)", "relative_intensity": 1, "raman_active": true, "kinetic_energy": "O 67%, Ti 23%"}, {"frequency_cm-1": 469, "symmetry": "B (⊥ b)", "relative_intensity": 17, "raman_active": true, "kinetic_energy": "O 93%"}, {"frequency_cm-1": 470, "symmetry": "B (⊥ b)", "relative_intensity": 0, "raman_active": true, "kinetic_energy": "O 80%"}, {"frequency_cm-1": 475, "symmetry": "B (⊥ b)", "relative_intensity": 31, "raman_active": true, "kinetic_energy": "O 90%"}, {"frequency_cm-1": 480, "symmetry": "A (∥ b)", "relative_intensity": 0, "raman_active": true, "kinetic_energy": "O 82%"}, {"frequency_cm-1": 510, "symmetry": "A (∥ b)", "relative_intensity": 0, "raman_active": true, "kinetic_energy": "O 90%", "motion": "stretches Ti–O"}, {"frequency_cm-1": 513, "symmetry": "B (⊥ b)", "relative_intensity": 75, "raman_active": true, "kinetic_energy": "O 96%", "motion": "stretches Ti–O"}, {"frequency_cm-1": 533, "symmetry": "A (∥ b)", "relative_intensity": 11, "raman_active": true, "kinetic_energy": "Ti 53%, O 45%", "motion": "stretches Ti–O"}, {"frequency_cm-1": 548, "symmetry": "B (⊥ b)", "relative_intensity": 1, "raman_active": true, "kinetic_energy": "O 52%, Ti 46%", "motion": "stretches Ti–O"}, {"frequency_cm-1": 676, "symmetry": "B (⊥ b)", "relative_intensity": 84, "raman_active": true, "kinetic_energy": "O 84%, Ge 16%", "motion": "stretches Ge–O"}, {"frequency_cm-1": 691, "symmetry": "A (∥ b)", "relative_intensity": 43, "raman_active": true, "kinetic_energy": "O 84%", "motion": "stretches Ge–O"}, {"frequency_cm-1": 696, "symmetry": "A (∥ b)", "relative_intensity": 2, "raman_active": true, "kinetic_energy": "O 84%", "motion": "stretches Ge–O"}, {"frequency_cm-1": 701, "symmetry": "B (⊥ b)", "relative_intensity": 0, "raman_active": true, "kinetic_energy": "O 84%", "motion": "stretches Ge–O and Ti–O"}, {"frequency_cm-1": 704, "symmetry": "A (∥ b)", "relative_intensity": 37, "raman_active": true, "kinetic_energy": "O 82%", "motion": "stretches Ge–O"}, {"frequency_cm-1": 708, "symmetry": "B (⊥ b)", "relative_intensity": 7, "raman_active": true, "kinetic_energy": "O 85%", "motion": "stretches Ge–O"}, {"frequency_cm-1": 719, "symmetry": "A (∥ b)", "relative_intensity": 1, "raman_active": true, "kinetic_energy": "O 85%", "motion": "stretches Ge–O"}, {"frequency_cm-1": 727, "symmetry": "A (∥ b)", "relative_intensity": 0, "raman_active": true, "kinetic_energy": "O 87%", "motion": "stretches Ge–O"}, {"frequency_cm-1": 735, "symmetry": "A (∥ b)", "relative_intensity": 0, "raman_active": true, "kinetic_energy": "O 85%", "motion": "stretches Ge–O"}, {"frequency_cm-1": 736, "symmetry": "B (⊥ b)", "relative_intensity": 33, "raman_active": true, "kinetic_energy": "O 86%", "motion": "stretches Ge–O"}, {"frequency_cm-1": 744, "symmetry": "B (⊥ b)", "relative_intensity": 0, "raman_active": true, "kinetic_energy": "O 83%", "motion": "stretches Ge–O"}, {"frequency_cm-1": 793, "symmetry": "B (⊥ b)", "relative_intensity": 0, "raman_active": true, "kinetic_energy": "O 97%", "motion": "stretches Ge–O"}, {"frequency_cm-1": 805, "symmetry": "A (∥ b)", "relative_intensity": 0, "raman_active": true, "kinetic_energy": "O 98%", "motion": "stretches Ge–O and Ti–O"}, {"frequency_cm-1": 813, "symmetry": "B (⊥ b)", "relative_intensity": 0, "raman_active": true, "kinetic_energy": "O 95%", "motion": "stretches Ge–O and Ti–O"}, {"frequency_cm-1": 829, "symmetry": "A (∥ b)", "relative_intensity": 0, "raman_active": true, "kinetic_energy": "O 100%", "motion": "stretches Ge–O and Ti–O"}, {"frequency_cm-1": 843, "symmetry": "B (⊥ b)", "relative_intensity": 0, "raman_active": true, "kinetic_energy": "O 88%", "motion": "stretches Ge–O"}, {"frequency_cm-1": 873, "symmetry": "A (∥ b)", "relative_intensity": 0, "raman_active": true, "kinetic_energy": "O 94%", "motion": "stretches Ti–O"}, {"frequency_cm-1": 884, "symmetry": "B (⊥ b)", "relative_intensity": 0, "raman_active": true, "kinetic_energy": "O 92%", "motion": "stretches Ti–O"}]}, "structure": {"cell": {"a": 6.735, "b": 8.977, "c": 7.19, "beta": 113.66}, "sites": [["Sr", "2a", 0.248, 0, 0.0056], ["Ca", "2a", 0.2493, 0.3458, 0.5018], ["Ti", "2a", 0.2441, 0.6729, 0.7568], ["Ti", "2a", 0.2561, 0.6686, 0.2636], ["Ge", "2a", 0.2511, 0.356, 0.001], ["Ge", "2a", 0.2507, 0.9876, 0.5023], ["O", "2a", 0.05, 0.2383, 0.8344], ["O", "2a", 0.0655, 0.1117, 0.3301], ["O", "2a", 0.1388, 0.8773, 0.6378], ["O", "2a", 0.1596, 0.4618, 0.1558], ["O", "2a", 0.25, 0.604, 0.5], ["O", "2a", 0.2499, 0.7288, 0.9998], ["O", "2a", 0.3424, 0.4627, 0.8467], ["O", "2a", 0.3625, 0.876, 0.3674], ["O", "2a", 0.4363, 0.1136, 0.6704], ["O", "2a", 0.4502, 0.2372, 0.167]], "relaxed_in": "r²SCAN", "starting_structure": "a calculated one from the Materials Project"}, "ground_state": {"method": "r²SCAN", "program": "dft", "energy_above_hull_meV_per_atom": 0, "magnetic_order": "none"}, "notes_on_the_results": {"notes": ["The second strongest line, at 676 cm⁻¹, is 84% as strong as the strongest, so a small error could make them change places.", "The Born charges, as means over directions and each element's atoms, are 2.50 for Sr, 2.49 for Ca, 6.05 for Ti, 3.65 for Ge and −2.44 for O. A line's dipole needn't follow from the mean Born charges, since their principal values run from 4.56 to 7.88 for Ti and from −6.27 to −1.16 for O."]}, "run_times": {"this_property": ["r²SCAN DFPT Γ-point phonons, permittivity and Born charges with their ground state (32 atoms, 24 k-points, further k-points of its own for the field's response): 8.3 min on 4 vCPUs (AMD EPYC 9R45)."]}}